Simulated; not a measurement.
{"formula": "CsHSO4", "space_group": "P2_1/m", "property": "electric field gradients and quadrupole couplings", "method": {"name": "r²SCAN", "program": "dft", "known_error": "In our tests on 74 crystals, 83 quadrupole couplings of various elements lay typically 10% from the measured ones, and within 25% four times in five, though small ones can be far off."}, "notes": ["The gradients are for atoms at rest. Vzz is the tensor's principal value of largest size. A coupling is the size of eQVzz/h, for the isotope's tabulated quadrupole moment Q (Stone, IAEA, INDC(NDS)-0833, 2021). A site's number counts its element's sites in the structure's order.", "Our tests had no ²H. Where water or a CH₃, NH₃ or NH₄ group turns, a measured coupling is an average, and can be far smaller.", "The remaining notes are on the crystal's structure and ground state.", "A real form can lie above another if it is made at high pressure or temperature. DFT can also misrank two forms, as r²SCAN puts rutile above anatase, and hcp Co above bcc.", "The gap in r²SCAN is typically 20 to 30% too narrow, by our tests."], "caution": "The crystal's structure or ground state is in some doubt; see the notes after the results.", "structure": {"cell": {"a": 5.513, "b": 5.812, "c": 7.211, "beta": 101.35}, "sites": [["Cs", "2e", 0.4881, 0.25, 0.286], ["H", "2a", 0, 0, 0], ["S", "2e", 0.0462, 0.25, 0.7615], ["O", "2e", 0.183, 0.25, 0.61], ["O", "2e", 0.7781, 0.25, 0.7048], ["O", "4f", 0.1269, 0.0406, 0.8862]], "relaxed_in": "r²SCAN", "starting_structure": "a calculated one from the Materials Project"}, "values": {"sites": {"Cs": {"Vzz_1e21_V_per_m2": 2.58, "asymmetry": 0.78, "isotope": "133Cs", "quadrupole_coupling_size_MHz": 0.214, "highest_NQR_line_MHz": 0.043}, "H": {"Vzz_1e21_V_per_m2": 0.44, "asymmetry": 0.75, "isotope": "2H", "quadrupole_coupling_size_MHz": 0.03, "highest_NQR_line_MHz": 0.028}, "S": {"Vzz_1e21_V_per_m2": -4.14, "asymmetry": 0.78, "isotope": "33S", "quadrupole_coupling_size_MHz": 6.94, "highest_NQR_line_MHz": 3.81}, "O1": {"Vzz_1e21_V_per_m2": 12.8, "asymmetry": 0.04, "Vzz_axis": "towards a neighbouring S", "isotope": "17O", "quadrupole_coupling_size_MHz": 7.9, "highest_NQR_line_MHz": 2.37}, "O2": {"Vzz_1e21_V_per_m2": 12.6, "asymmetry": 0.01, "Vzz_axis": "towards a neighbouring S", "isotope": "17O", "quadrupole_coupling_size_MHz": 7.81, "highest_NQR_line_MHz": 2.34}, "O3": {"Vzz_1e21_V_per_m2": 13.9, "asymmetry": 0.44, "Vzz_axis": "towards a neighbouring S", "isotope": "17O", "quadrupole_coupling_size_MHz": 8.63, "highest_NQR_line_MHz": 2.5}}}, "ground_state": {"method": "r²SCAN", "program": "dft", "energy_above_hull_meV_per_atom": 11, "magnetic_order": "none"}, "notes_on_the_results": {"notes": ["By Löwdin's projections, O1's p orbital along the axis of Vzz holds 1.44 electrons, and the two across it 1.76 each on average; O2's p orbital along the axis of Vzz holds 1.44 electrons, and the two across it 1.76 each on average; O3's p orbital along the axis of Vzz holds 1.42 electrons, and the two across it 1.78 each on average. These counts move charge from anions to cations, so they compare only between sites with like neighbours, and to about 0.03 electron. In our tests such counts followed large changes of a gradient, but not always those of about 10%.", "The remaining notes are on the crystal's structure and ground state.", "The crystal lies 11 meV per atom above another structure of this formula, one from the Materials Project in space group P2_1/c."]}, "run_times": {"this_property": ["r²SCAN single point with electric field gradients (14 atoms, 160 k-points): 15 s on 4 vCPUs (AMD EPYC).", "r²SCAN single point (14 atoms, 160 k-points): 22 s on 4 vCPUs (AMD EPYC).", "Together these used 2.5 vCPU-minutes."]}}